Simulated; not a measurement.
{"material": "amorphous Al₀.₆In₀.₄O₁.₂₉N₀.₁₄ on 4H-SiC", "family": "amorphous insulators on GaN and silicon carbide", "design": {"channel": "4H-SiC", "host": "Al", "guest": "In", "share": 0.4, "nitrogen": 0.1}, "what": "one periodic stack of amorphous Al₀.₆In₀.₄O₁.₂₉N₀.₁₄ and 4H-SiC(0001), with two interfaces", "formula": "Al29In19C120H24N8O72Si120", "method": "Quenched from the melt with the learned potential PET-MAD, and partly relaxed in r²SCAN with the channel's inner planes held. The barriers use this stack's line-up, HSE06 edges for the channel, and dielectric-dependent PBE0 edges for the vibrating glass. The channel is two mirrored halves, whose backs are capped with hydrogen and face each other across a gap.", "check_against_measurements": {"summary": "Barriers for holes were compared with 18 photoemission values from three groups, mostly of simple oxides on GaN. A change of insulator within one group's values was 0.63 eV off, against 1.03 eV for predicting no change, but among the metal oxides alone it was hardly better than predicting no change. Barriers for electrons failed the same check (1.6 eV off, no better than no change), and oxynitrides, the interface's own dipole and the other properties are unchecked.", "properties": {"barrier for holes": {"bar": "missed, with an error in a change of 0.63 eV, where 0.5 was allowed and predicting no change gives 1.03", "least_change_taken_as_resolved": "0.65 eV"}}, "failed": {"barrier for electrons": "an error in a change of 1.63 eV, against a bar of 0.50 and 1.60 for predicting no change"}}, "known_limit": "Against 12 measured cases on GaN and SiC, ten of this method's conduction edges were within about 0.8 eV, as often high as low. MgO's was about 3 eV too low, and that of an oxide of Al and Ti 1.5 eV too high. So a change in the barrier for electrons between insulators was no better than predicting none.", "caveats": ["By our own rule, a cell is partly crystallised if its cations' strongest Bragg peak is over half a perfect crystal's. Glassy ones have 0.15 to 0.4 of it, and some lie between.", "The hybrid's gaps of these glasses can miss those of real films by about 2 eV either way. Silica's is 9.9 eV against a measured 8.9 (Afanas'ev and Stesmans, 2000), and MgO's barriers on GaN are 2.3 eV for holes and 0.1 for electrons, against a measured 1.2 and 2.8 (Supardan and colleagues, 2019)."], "against_photoemission": "This very pair wasn't compared. In the check's Al₂O₃ on 4H-SiC, the insulator's conduction edge over the channel's valence edge is 0.82 eV below one group's measured value, and the barrier for holes is 0.71 eV above one group's measured value. Nitrogen moves the valence edge, and this design may miss by another amount.", "quench_ps": 13.8, "partly_crystallised": false, "strongest_bragg_peak_of_the_cations": 0.224, "barriers_ev": {"electrons": -1.179, "holes": 1.946}, "r2scan_gap_at_one_k_point_ev": 0.011, "largest_force_left_ev_angstrom": 0.071, "structure_from_learned_potential": {"lattice_angstrom": [[9.228, 5.328, 0.0], [-9.228, 5.328, 0.0], [0.0, 0.0, 45.661]], "sites_fractional": [["Si", 0.0024, 0.5035, 0.6011], ["Si", 0.1679, 0.8372, 0.6004], ["Si", 0.9983, 0.9999, 0.6005], ["Si", 0.1711, 0.3385, 0.6015], ["Si", 0.3363, 0.6691, 0.602], ["Si", 0.334, 0.1671, 0.6001], ["Si", 0.503, 0.5034, 0.6003], ["Si", 0.6663, 0.8363, 0.5992], ["Si", 0.4991, 0.0026, 0.6012], ["Si", 0.6685, 0.3331, 0.601], ["Si", 0.835, 0.6729, 0.6001], ["Si", 0.835, 0.1685, 0.6011], ["C", 0.1694, 0.6699, 0.5871], ["C", 0.3335, 0.0018, 0.5858], ["C", 0.1672, 0.169, 0.5872], ["C", 0.3356, 0.5035, 0.5862], ["C", 0.4994, 0.8357, 0.5868], ["C", 0.5011, 0.3341, 0.5865], ["C", 0.6683, 0.6697, 0.5857], ["C", 0.8336, 0.0023, 0.5857], ["C", 0.6673, 0.1666, 0.5864], ["C", 0.835, 0.5036, 0.5872], ["C", 0.0024, 0.8355, 0.5856], ["C", 0.0027, 0.3367, 0.5871], ["Si", 0.1673, 0.6671, 0.5457], ["Si", 0.3333, 0.0003, 0.5451], ["Si", 0.1666, 0.1672, 0.5457], ["Si", 0.3335, 0.5007, 0.5455], ["Si", 0.4995, 0.8336, 0.5456], ["Si", 0.5, 0.3332, 0.5455], ["Si", 0.6669, 0.6671, 0.5451], ["Si", 0.8333, 0.0005, 0.5452], ["Si", 0.6665, 0.1662, 0.5456], ["Si", 0.8337, 0.5007, 0.5457], ["Si", 0.0005, 0.8336, 0.5451], ["Si", 0.0006, 0.334, 0.5458], ["C", 0.1667, 0.5, 0.5314], ["C", 0.3333, 0.8333, 0.5314], ["C", 0.1667, 1.0, 0.5314], ["C", 0.3333, 0.3333, 0.5314], ["C", 0.5, 0.6667, 0.5314], ["C", 0.5, 0.1667, 0.5314], ["C", 0.6667, 0.5, 0.5314], ["C", 0.8333, 0.8333, 0.5314], ["C", 0.6667, 1.0, 0.5314], ["C", 0.8333, 0.3333, 0.5314], ["C", 0.0, 0.6667, 0.5314], ["C", 0.0, 0.1667, 0.5314], ["Si", 0.1667, 0.5, 0.4899], ["Si", 0.3333, 0.8333, 0.4899], ["Si", 0.1667, 1.0, 0.4899], ["Si", 0.3333, 0.3333, 0.4899], ["Si", 0.5, 0.6667, 0.4899], ["Si", 0.5, 0.1667, 0.4899], ["Si", 0.6667, 0.5, 0.4899], ["Si", 0.8333, 0.8333, 0.4899], ["Si", 0.6667, 1.0, 0.4899], ["Si", 0.8333, 0.3333, 0.4899], ["Si", 0.0, 0.6667, 0.4899], ["Si", 0.0, 0.1667, 0.4899], ["C", 0.1667, 0.6667, 0.4761], ["C", 0.3333, 0.0, 0.4761], ["C", 0.1667, 0.1667, 0.4761], ["C", 0.3333, 0.5, 0.4761], ["C", 0.5, 0.8333, 0.4761], ["C", 0.5, 0.3333, 0.4761], ["C", 0.6667, 0.6667, 0.4761], ["C", 0.8333, 0.0, 0.4761], ["C", 0.6667, 0.1667, 0.4761], ["C", 0.8333, 0.5, 0.4761], ["C", 0.0, 0.8333, 0.4761], ["C", 0.0, 0.3333, 0.4761], ["Si", 0.1667, 0.6667, 0.4347], ["Si", 0.3333, 0.0, 0.4347], ["Si", 0.1667, 0.1667, 0.4347], ["Si", 0.3333, 0.5, 0.4347], ["Si", 0.5, 0.8333, 0.4347], ["Si", 0.5, 0.3333, 0.4347], ["Si", 0.6667, 0.6667, 0.4347], ["Si", 0.8333, 0.0, 0.4347], ["Si", 0.6667, 0.1667, 0.4347], ["Si", 0.8333, 0.5, 0.4347], ["Si", 0.0, 0.8333, 0.4347], ["Si", 0.0, 0.3333, 0.4347], ["C", 1.0, 0.5, 0.4211], ["C", 0.1667, 0.8333, 0.4211], ["C", 0.0, 0.0, 0.4211], ["C", 0.1667, 0.3333, 0.4211], ["C", 0.3333, 0.6667, 0.4211], ["C", 0.3333, 0.1667, 0.4211], ["C", 0.5, 0.5, 0.4211], ["C", 0.6667, 0.8333, 0.4211], ["C", 0.5, 1.0, 0.4211], ["C", 0.6667, 0.3333, 0.4211], ["C", 0.8333, 0.6667, 0.4211], ["C", 0.8333, 0.1667, 0.4211], ["Si", 1.0, 0.5, 0.3796], ["Si", 0.1667, 0.8333, 0.3796], ["Si", 0.0, 0.0, 0.3796], ["Si", 0.1667, 0.3333, 0.3796], ["Si", 0.3333, 0.6667, 0.3796], ["Si", 0.3333, 0.1667, 0.3796], ["Si", 0.5, 0.5, 0.3796], ["Si", 0.6667, 0.8333, 0.3796], ["Si", 0.5, 1.0, 0.3796], ["Si", 0.6667, 0.3333, 0.3796], ["Si", 0.8333, 0.6667, 0.3796], ["Si", 0.8333, 0.1667, 0.3796], ["C", 0.1667, 0.6667, 0.3658], ["C", 0.3333, 0.0, 0.3658], ["C", 0.1667, 0.1667, 0.3658], ["C", 0.3333, 0.5, 0.3658], ["C", 0.5, 0.8333, 0.3658], ["C", 0.5, 0.3333, 0.3658], ["C", 0.6667, 0.6667, 0.3658], ["C", 0.8333, 0.0, 0.3658], ["C", 0.6667, 0.1667, 0.3658], ["C", 0.8333, 0.5, 0.3658], ["C", 0.0, 0.8333, 0.3658], ["C", 0.0, 0.3333, 0.3658], ["H", 0.1667, 0.6667, 0.3424], ["H", 0.3333, 0.0, 0.3424], ["H", 0.1667, 0.1667, 0.3424], ["H", 0.3333, 0.5, 0.3424], ["H", 0.5, 0.8333, 0.3424], ["H", 0.5, 0.3333, 0.3424], ["H", 0.6667, 0.6667, 0.3424], ["H", 0.8333, 0.0, 0.3424], ["H", 0.6667, 0.1667, 0.3424], ["H", 0.8333, 0.5, 0.3424], ["H", 0.0, 0.8333, 0.3424], ["H", 0.0, 0.3333, 0.3424], ["Si", 0.9999, 0.508, 0.9996], ["Si", 0.1725, 0.839, 0.9971], ["Si", 0.9981, 0.9996, 0.9987], ["Si", 0.1668, 0.3365, 0.9987], ["Si", 0.328, 0.6671, 0.0003], ["Si", 0.3381, 0.1686, 0.9959], ["Si", 0.4995, 0.5033, 0.0004], ["Si", 0.6703, 0.8343, 0.002], ["Si", 0.5019, 0.9965, 0.9999], ["Si", 0.6702, 0.3345, 0.9996], ["Si", 0.8341, 0.6685, 0.0007], ["Si", 0.8301, 0.1656, 0.998], ["C", 0.1656, 0.6701, 0.0142], ["C", 0.3379, 0.0041, 0.0126], ["C", 0.1693, 0.1687, 0.0119], ["C", 0.3322, 0.5016, 0.0137], ["C", 0.4999, 0.8314, 0.0139], ["C", 0.5016, 0.3354, 0.0121], ["C", 0.6674, 0.6673, 0.0148], ["C", 0.8343, 0.0031, 0.014], ["C", 0.6656, 0.1659, 0.0134], ["C", 0.8328, 0.5012, 0.0143], ["C", 0.0024, 0.8351, 0.0129], ["C", 0.9983, 0.3359, 0.0118], ["Si", 0.1662, 0.6674, 0.055], ["Si", 0.3339, 0.001, 0.0542], ["Si", 0.1676, 0.1669, 0.0539], ["Si", 0.3328, 0.5, 0.055], ["Si", 0.4996, 0.8331, 0.0553], ["Si", 0.4997, 0.3329, 0.0543], ["Si", 0.6669, 0.6666, 0.0556], ["Si", 0.834, 0.0011, 0.055], ["Si", 0.6663, 0.1664, 0.0548], ["Si", 0.8334, 0.5002, 0.0553], ["Si", 0.001, 0.8338, 0.0544], ["Si", 0.9996, 0.3336, 0.0542], ["C", 0.1667, 0.5, 0.0688], ["C", 0.3333, 0.8333, 0.0688], ["C", 0.1667, 1.0, 0.0688], ["C", 0.3333, 0.3333, 0.0688], ["C", 0.5, 0.6667, 0.0688], ["C", 0.5, 0.1667, 0.0688], ["C", 0.6667, 0.5, 0.0688], ["C", 0.8333, 0.8333, 0.0688], ["C", 0.6667, 1.0, 0.0688], ["C", 0.8333, 0.3333, 0.0688], ["C", 0.0, 0.6667, 0.0688], ["C", 0.0, 0.1667, 0.0688], ["Si", 0.1667, 0.5, 0.1103], ["Si", 0.3333, 0.8333, 0.1103], ["Si", 0.1667, 1.0, 0.1103], ["Si", 0.3333, 0.3333, 0.1103], ["Si", 0.5, 0.6667, 0.1103], ["Si", 0.5, 0.1667, 0.1103], ["Si", 0.6667, 0.5, 0.1103], ["Si", 0.8333, 0.8333, 0.1103], ["Si", 0.6667, 1.0, 0.1103], ["Si", 0.8333, 0.3333, 0.1103], ["Si", 0.0, 0.6667, 0.1103], ["Si", 0.0, 0.1667, 0.1103], ["C", 0.1667, 0.6667, 0.1241], ["C", 0.3333, 0.0, 0.1241], ["C", 0.1667, 0.1667, 0.1241], ["C", 0.3333, 0.5, 0.1241], ["C", 0.5, 0.8333, 0.1241], ["C", 0.5, 0.3333, 0.1241], ["C", 0.6667, 0.6667, 0.1241], ["C", 0.8333, 0.0, 0.1241], ["C", 0.6667, 0.1667, 0.1241], ["C", 0.8333, 0.5, 0.1241], ["C", 0.0, 0.8333, 0.1241], ["C", 0.0, 0.3333, 0.1241], ["Si", 0.1667, 0.6667, 0.1654], ["Si", 0.3333, 0.0, 0.1654], ["Si", 0.1667, 0.1667, 0.1654], ["Si", 0.3333, 0.5, 0.1654], ["Si", 0.5, 0.8333, 0.1654], ["Si", 0.5, 0.3333, 0.1654], ["Si", 0.6667, 0.6667, 0.1654], ["Si", 0.8333, 0.0, 0.1654], ["Si", 0.6667, 0.1667, 0.1654], ["Si", 0.8333, 0.5, 0.1654], ["Si", 0.0, 0.8333, 0.1654], ["Si", 0.0, 0.3333, 0.1654], ["C", 1.0, 0.5, 0.1791], ["C", 0.1667, 0.8333, 0.1791], ["C", 0.0, 0.0, 0.1791], ["C", 0.1667, 0.3333, 0.1791], ["C", 0.3333, 0.6667, 0.1791], ["C", 0.3333, 0.1667, 0.1791], ["C", 0.5, 0.5, 0.1791], ["C", 0.6667, 0.8333, 0.1791], ["C", 0.5, 1.0, 0.1791], ["C", 0.6667, 0.3333, 0.1791], ["C", 0.8333, 0.6667, 0.1791], ["C", 0.8333, 0.1667, 0.1791], ["Si", 1.0, 0.5, 0.2206], ["Si", 0.1667, 0.8333, 0.2206], ["Si", 0.0, 0.0, 0.2206], ["Si", 0.1667, 0.3333, 0.2206], ["Si", 0.3333, 0.6667, 0.2206], ["Si", 0.3333, 0.1667, 0.2206], ["Si", 0.5, 0.5, 0.2206], ["Si", 0.6667, 0.8333, 0.2206], ["Si", 0.5, 1.0, 0.2206], ["Si", 0.6667, 0.3333, 0.2206], ["Si", 0.8333, 0.6667, 0.2206], ["Si", 0.8333, 0.1667, 0.2206], ["C", 0.1667, 0.6667, 0.2344], ["C", 0.3333, 0.0, 0.2344], ["C", 0.1667, 0.1667, 0.2344], ["C", 0.3333, 0.5, 0.2344], ["C", 0.5, 0.8333, 0.2344], ["C", 0.5, 0.3333, 0.2344], ["C", 0.6667, 0.6667, 0.2344], ["C", 0.8333, 0.0, 0.2344], ["C", 0.6667, 0.1667, 0.2344], ["C", 0.8333, 0.5, 0.2344], ["C", 0.0, 0.8333, 0.2344], ["C", 0.0, 0.3333, 0.2344], ["H", 0.1667, 0.6667, 0.2578], ["H", 0.3333, 0.0, 0.2578], ["H", 0.1667, 0.1667, 0.2578], ["H", 0.3333, 0.5, 0.2578], ["H", 0.5, 0.8333, 0.2578], ["H", 0.5, 0.3333, 0.2578], ["H", 0.6667, 0.6667, 0.2578], ["H", 0.8333, 0.0, 0.2578], ["H", 0.6667, 0.1667, 0.2578], ["H", 0.8333, 0.5, 0.2578], ["H", 0.0, 0.8333, 0.2578], ["H", 0.0, 0.3333, 0.2578], ["O", 0.4097, 0.1494, 0.8107], ["O", 0.6287, 0.9395, 0.8536], ["O", 0.6687, 0.0336, 0.9127], ["In", 0.8489, 0.6596, 0.8886], ["O", 0.3608, 0.5371, 0.6888], ["O", 0.2665, 0.0867, 0.7569], ["O", 0.5431, 0.1623, 0.7501], ["O", 0.979, 0.9825, 0.635], ["O", 0.771, 0.7626, 0.7399], ["In", 0.4994, 0.3335, 0.9178], ["N", 0.0576, 0.5562, 0.847], ["O", 0.1741, 0.3457, 0.9628], ["Al", 0.2328, 0.2612, 0.8801], ["In", 0.1628, 0.5042, 0.6672], ["In", 0.2049, 0.7541, 0.8791], ["O", 0.6684, 0.835, 0.6348], ["O", 0.3578, 0.8785, 0.7438], ["N", 0.1968, 0.8468, 0.9605], ["Al", 0.8777, 0.099, 0.7604], ["In", 0.1525, 0.1563, 0.9415], ["O", 0.9929, 0.0653, 0.7881], ["Al", 0.078, 0.0127, 0.7606], ["O", 0.9191, 0.1096, 0.8425], ["O", 0.7951, 0.5248, 0.7473], ["O", 0.768, 0.5388, 0.8519], ["O", 0.9246, 0.6143, 0.8006], ["O", 0.6296, 0.0752, 0.809], ["Al", 0.8532, 0.1576, 0.6732], ["In", 0.6907, 0.5562, 0.7109], ["In", 0.4054, 0.2159, 0.7217], ["O", 0.1953, 0.3942, 0.74], ["O", 0.8071, 0.1528, 0.9628], ["O", 0.1964, 0.5921, 0.9121], ["O", 0.1877, 0.3506, 0.6369], ["Al", 0.689, 0.3217, 0.6729], ["Al", 0.9809, 0.0125, 0.8661], ["N", 0.8417, 0.3719, 0.9143], ["Al", 0.369, 0.754, 0.7696], ["O", 0.5346, 0.3255, 0.6856], ["O", 0.7072, 0.7271, 0.6842], ["Al", 0.8704, 0.8934, 0.7111], ["O", 0.7815, 0.2818, 0.8438], ["O", 0.0805, 0.1055, 0.8971], ["In", 0.367, 0.3496, 0.6624], ["O", 0.8422, 0.6974, 0.6357], ["Al", 0.3759, 0.5126, 0.7275], ["In", 0.5148, 0.7584, 0.6729], ["O", 0.8368, 0.836, 0.8706], ["Al", 0.3306, 0.0017, 0.6542], ["O", 0.032, 0.6989, 0.9107], ["Al", 0.8636, 0.4743, 0.8309], ["O", 0.1744, 0.8509, 0.6365], ["O", 0.4905, 0.0842, 0.8567], ["In", 0.9837, 0.67, 0.665], ["Al", 0.5903, 0.2062, 0.8262], ["O", 0.36, 0.9117, 0.9079], ["Al", 0.6586, 0.6586, 0.9447], ["O", 0.197, 0.6057, 0.7803], ["Al", 0.8227, 0.4973, 0.9415], ["In", 0.0086, 0.4194, 0.8875], ["N", 0.3461, 0.1626, 0.9574], ["Al", 0.494, 0.8897, 0.8227], ["O", 0.698, 0.9631, 0.7518], ["O", 0.9909, 0.832, 0.6957], ["O", 0.3801, 0.2375, 0.8719], ["Al", 0.7583, 0.1081, 0.8381], ["O", 0.0114, 0.5156, 0.6368], ["O", 0.7122, 0.6908, 0.7895], ["In", 0.7521, 0.3299, 0.7642], ["Al", 0.0714, 0.1835, 0.8181], ["O", 0.1568, 0.3627, 0.8667], ["Al", 0.5274, 0.043, 0.892], ["O", 0.7083, 0.1774, 0.6889], ["O", 0.5423, 0.1667, 0.9198], ["O", 0.3394, 0.6689, 0.6377], ["O", 0.3572, 0.7515, 0.8467], ["O", 0.4771, 0.999, 0.6364], ["Al", 0.1105, 0.4164, 0.7723], ["O", 0.5161, 0.7849, 0.7945], ["O", 0.5027, 0.5207, 0.9644], ["In", 0.2593, 0.5304, 0.8365], ["O", 0.8403, 0.1722, 0.6358], ["Al", 0.8227, 0.8501, 0.6545], ["N", 0.6891, 0.5382, 0.9191], ["O", 0.6937, 0.3397, 0.9636], ["O", 0.0182, 0.2989, 0.6882], ["O", 0.1495, 0.1129, 0.8424], ["O", 0.3126, 0.3531, 0.9137], ["In", 0.1698, 0.8351, 0.719], ["Al", 0.8571, 0.6809, 0.7695], ["In", 0.598, 0.7541, 0.8749], ["O", 0.3319, 0.1559, 0.6362], ["O", 0.9845, 0.9974, 0.9636], ["O", 0.3469, 0.8857, 0.7972], ["O", 0.8133, 0.6543, 0.9649], ["Al", 0.7272, 0.2088, 0.935], ["O", 0.3078, 0.6648, 0.9646], ["Al", 0.3932, 0.0507, 0.7762], ["O", 0.9938, 0.5368, 0.9636], ["In", 0.3383, 0.5372, 0.9342], ["In", 0.5507, 0.9791, 0.7144], ["O", 0.1858, 0.8944, 0.8485], ["In", 0.6252, 0.5409, 0.8219], ["Al", 0.6349, 0.7761, 0.7651], ["O", 0.4574, 0.6803, 0.7455], ["O", 0.5067, 0.9781, 0.9627], ["O", 0.1722, 0.3606, 0.8043], ["Al", 0.1019, 0.2412, 0.7142], ["O", 0.839, 0.9894, 0.6816], ["N", 0.9897, 0.0671, 0.7325], ["Al", 0.3602, 0.9993, 0.9436], ["O", 0.341, 0.0109, 0.6927], ["O", 0.5104, 0.5078, 0.6352], ["Al", 0.1423, 0.6763, 0.9418], ["O", 0.6728, 0.8254, 0.9658], ["In", 0.1372, 0.7361, 0.814], ["Al", 0.5954, 0.8934, 0.9396], ["O", 0.2448, 0.233, 0.6977], ["O", 0.1497, 0.6718, 0.6902], ["O", 0.6745, 0.3264, 0.6354], ["N", 0.5477, 0.7213, 0.9189], ["O", 0.8168, 0.4935, 0.6859], ["O", 0.6784, 0.3763, 0.8063], ["N", 0.917, 0.2839, 0.7682], ["Al", 0.3152, 0.0871, 0.8463], ["O", 0.4827, 0.5731, 0.8461], ["O", 0.0377, 0.8293, 0.7604], ["O", 0.4899, 0.4421, 0.7335]]}, "structure_after_r2scan": {"lattice_angstrom": [[9.228, 5.328, 0.0], [-9.228, 5.328, 0.0], [0.0, 0.0, 45.661]], "sites_fractional": [["Si", 0.0021, 0.5013, 0.6013], ["Si", 0.1676, 0.835, 0.6006], ["Si", 0.9989, 0.9989, 0.6009], ["Si", 0.1709, 0.3359, 0.6016], ["Si", 0.3355, 0.6667, 0.602], ["Si", 0.3341, 0.1651, 0.6001], ["Si", 0.503, 0.5026, 0.601], ["Si", 0.6665, 0.8344, 0.5992], ["Si", 0.5002, 0.0006, 0.6011], ["Si", 0.6686, 0.3321, 0.6011], ["Si", 0.8353, 0.671, 0.6004], ["Si", 0.8355, 0.1674, 0.6013], ["C", 0.1683, 0.6675, 0.5873], ["C", 0.3334, 0.9996, 0.5861], ["C", 0.1668, 0.1666, 0.5875], ["C", 0.3348, 0.5009, 0.5866], ["C", 0.4991, 0.8332, 0.587], ["C", 0.5005, 0.3329, 0.5871], ["C", 0.6677, 0.6673, 0.5862], ["C", 0.8332, 0.0005, 0.586], ["C", 0.6672, 0.1651, 0.5867], ["C", 0.8344, 0.5015, 0.5875], ["C", 0.0018, 0.8336, 0.586], ["C", 0.0022, 0.3344, 0.5874], ["Si", 0.1674, 0.6671, 0.5457], ["Si", 0.3335, 0.0001, 0.5451], ["Si", 0.1668, 0.167, 0.5457], ["Si", 0.3339, 0.5007, 0.5455], ["Si", 0.4998, 0.8335, 0.5455], ["Si", 0.5003, 0.3336, 0.5456], ["Si", 0.6671, 0.6668, 0.5452], ["Si", 0.8337, 0.0006, 0.5452], ["Si", 0.667, 0.1664, 0.5456], ["Si", 0.834, 0.5008, 0.5458], ["Si", 0.0008, 0.8337, 0.5452], ["Si", 0.0009, 0.3339, 0.5458], ["C", 0.1667, 0.5, 0.5314], ["C", 0.3333, 0.8333, 0.5314], ["C", 0.1667, 1.0, 0.5314], ["C", 0.3333, 0.3333, 0.5314], ["C", 0.5, 0.6667, 0.5314], ["C", 0.5, 0.1667, 0.5314], ["C", 0.6667, 0.5, 0.5314], ["C", 0.8333, 0.8333, 0.5314], ["C", 0.6667, 1.0, 0.5314], ["C", 0.8333, 0.3333, 0.5314], ["C", 0.0, 0.6667, 0.5314], ["C", 0.0, 0.1667, 0.5314], ["Si", 0.1667, 0.5, 0.4899], ["Si", 0.3333, 0.8333, 0.4899], ["Si", 0.1667, 1.0, 0.4899], ["Si", 0.3333, 0.3333, 0.4899], ["Si", 0.5, 0.6667, 0.4899], ["Si", 0.5, 0.1667, 0.4899], ["Si", 0.6667, 0.5, 0.4899], ["Si", 0.8333, 0.8333, 0.4899], ["Si", 0.6667, 1.0, 0.4899], ["Si", 0.8333, 0.3333, 0.4899], ["Si", 0.0, 0.6667, 0.4899], ["Si", 0.0, 0.1667, 0.4899], ["C", 0.1667, 0.6667, 0.4761], ["C", 0.3333, 0.0, 0.4761], ["C", 0.1667, 0.1667, 0.4761], ["C", 0.3333, 0.5, 0.4761], ["C", 0.5, 0.8333, 0.4761], ["C", 0.5, 0.3333, 0.4761], ["C", 0.6667, 0.6667, 0.4761], ["C", 0.8333, 0.0, 0.4761], ["C", 0.6667, 0.1667, 0.4761], ["C", 0.8333, 0.5, 0.4761], ["C", 0.0, 0.8333, 0.4761], ["C", 0.0, 0.3333, 0.4761], ["Si", 0.1667, 0.6667, 0.4347], ["Si", 0.3333, 0.0, 0.4347], ["Si", 0.1667, 0.1667, 0.4347], ["Si", 0.3333, 0.5, 0.4347], ["Si", 0.5, 0.8333, 0.4347], ["Si", 0.5, 0.3333, 0.4347], ["Si", 0.6667, 0.6667, 0.4347], ["Si", 0.8333, 0.0, 0.4347], ["Si", 0.6667, 0.1667, 0.4347], ["Si", 0.8333, 0.5, 0.4347], ["Si", 0.0, 0.8333, 0.4347], ["Si", 0.0, 0.3333, 0.4347], ["C", 1.0, 0.5, 0.4211], ["C", 0.1667, 0.8333, 0.4211], ["C", 0.0, 0.0, 0.4211], ["C", 0.1667, 0.3333, 0.4211], ["C", 0.3333, 0.6667, 0.4211], ["C", 0.3333, 0.1667, 0.4211], ["C", 0.5, 0.5, 0.4211], ["C", 0.6667, 0.8333, 0.4211], ["C", 0.5, 1.0, 0.4211], ["C", 0.6667, 0.3333, 0.4211], ["C", 0.8333, 0.6667, 0.4211], ["C", 0.8333, 0.1667, 0.4211], ["Si", 1.0, 0.5, 0.3796], ["Si", 0.1667, 0.8333, 0.3796], ["Si", 0.0, 0.0, 0.3796], ["Si", 0.1667, 0.3333, 0.3796], ["Si", 0.3333, 0.6667, 0.3796], ["Si", 0.3333, 0.1667, 0.3796], ["Si", 0.5, 0.5, 0.3796], ["Si", 0.6667, 0.8333, 0.3796], ["Si", 0.5, 1.0, 0.3796], ["Si", 0.6667, 0.3333, 0.3796], ["Si", 0.8333, 0.6667, 0.3796], ["Si", 0.8333, 0.1667, 0.3796], ["C", 0.1667, 0.6667, 0.3658], ["C", 0.3333, 0.0, 0.3658], ["C", 0.1667, 0.1667, 0.3658], ["C", 0.3333, 0.5, 0.3658], ["C", 0.5, 0.8333, 0.3658], ["C", 0.5, 0.3333, 0.3658], ["C", 0.6667, 0.6667, 0.3658], ["C", 0.8333, 0.0, 0.3658], ["C", 0.6667, 0.1667, 0.3658], ["C", 0.8333, 0.5, 0.3658], ["C", 0.0, 0.8333, 0.3658], ["C", 0.0, 0.3333, 0.3658], ["H", 0.1667, 0.6667, 0.3424], ["H", 0.3333, 0.0, 0.3424], ["H", 0.1667, 0.1667, 0.3424], ["H", 0.3333, 0.5, 0.3424], ["H", 0.5, 0.8333, 0.3424], ["H", 0.5, 0.3333, 0.3424], ["H", 0.6667, 0.6667, 0.3424], ["H", 0.8333, 0.0, 0.3424], ["H", 0.6667, 0.1667, 0.3424], ["H", 0.8333, 0.5, 0.3424], ["H", 0.0, 0.8333, 0.3424], ["H", 0.0, 0.3333, 0.3424], ["Si", 0.9971, 0.5043, 0.9998], ["Si", 0.1721, 0.837, 0.9982], ["Si", 0.9966, 0.9985, 0.9988], ["Si", 0.1661, 0.334, 0.9989], ["Si", 0.3271, 0.6644, 0.0002], ["Si", 0.3325, 0.1616, 0.9979], ["Si", 0.4977, 0.5007, 0.0005], ["Si", 0.6687, 0.832, 0.0019], ["Si", 0.5013, 0.9954, 0.0005], ["Si", 0.667, 0.331, 0.9999], ["Si", 0.8306, 0.6648, 0.0007], ["Si", 0.8296, 0.165, 0.9984], ["C", 0.164, 0.6667, 0.0141], ["C", 0.3364, 0.9996, 0.0137], ["C", 0.1665, 0.1661, 0.0125], ["C", 0.3308, 0.4993, 0.0137], ["C", 0.4986, 0.8292, 0.0137], ["C", 0.499, 0.3323, 0.0122], ["C", 0.6658, 0.6654, 0.0148], ["C", 0.8327, 0.0009, 0.0138], ["C", 0.6644, 0.1642, 0.0137], ["C", 0.8306, 0.4985, 0.0142], ["C", 0.0002, 0.8324, 0.0125], ["C", 0.9982, 0.3346, 0.0118], ["Si", 0.1659, 0.667, 0.0552], ["Si", 0.3338, 0.0002, 0.0549], ["Si", 0.1668, 0.1666, 0.0543], ["Si", 0.3326, 0.4998, 0.055], ["Si", 0.4995, 0.8325, 0.0552], ["Si", 0.4994, 0.3326, 0.0545], ["Si", 0.6667, 0.6664, 0.0556], ["Si", 0.8336, 0.0007, 0.055], ["Si", 0.6661, 0.1661, 0.055], ["Si", 0.8329, 0.4996, 0.0553], ["Si", 0.0006, 0.8332, 0.0545], ["Si", 0.9996, 0.3335, 0.0542], ["C", 0.1667, 0.5, 0.0688], ["C", 0.3333, 0.8333, 0.0688], ["C", 0.1667, 1.0, 0.0688], ["C", 0.3333, 0.3333, 0.0688], ["C", 0.5, 0.6667, 0.0688], ["C", 0.5, 0.1667, 0.0688], ["C", 0.6667, 0.5, 0.0688], ["C", 0.8333, 0.8333, 0.0688], ["C", 0.6667, 1.0, 0.0688], ["C", 0.8333, 0.3333, 0.0688], ["C", 0.0, 0.6667, 0.0688], ["C", 0.0, 0.1667, 0.0688], ["Si", 0.1667, 0.5, 0.1103], ["Si", 0.3333, 0.8333, 0.1103], ["Si", 0.1667, 1.0, 0.1103], ["Si", 0.3333, 0.3333, 0.1103], ["Si", 0.5, 0.6667, 0.1103], ["Si", 0.5, 0.1667, 0.1103], ["Si", 0.6667, 0.5, 0.1103], ["Si", 0.8333, 0.8333, 0.1103], ["Si", 0.6667, 1.0, 0.1103], ["Si", 0.8333, 0.3333, 0.1103], ["Si", 0.0, 0.6667, 0.1103], ["Si", 0.0, 0.1667, 0.1103], ["C", 0.1667, 0.6667, 0.1241], ["C", 0.3333, 0.0, 0.1241], ["C", 0.1667, 0.1667, 0.1241], ["C", 0.3333, 0.5, 0.1241], ["C", 0.5, 0.8333, 0.1241], ["C", 0.5, 0.3333, 0.1241], ["C", 0.6667, 0.6667, 0.1241], ["C", 0.8333, 0.0, 0.1241], ["C", 0.6667, 0.1667, 0.1241], ["C", 0.8333, 0.5, 0.1241], ["C", 0.0, 0.8333, 0.1241], ["C", 0.0, 0.3333, 0.1241], ["Si", 0.1667, 0.6667, 0.1654], ["Si", 0.3333, 0.0, 0.1654], ["Si", 0.1667, 0.1667, 0.1654], ["Si", 0.3333, 0.5, 0.1654], ["Si", 0.5, 0.8333, 0.1654], ["Si", 0.5, 0.3333, 0.1654], ["Si", 0.6667, 0.6667, 0.1654], ["Si", 0.8333, 0.0, 0.1654], ["Si", 0.6667, 0.1667, 0.1654], ["Si", 0.8333, 0.5, 0.1654], ["Si", 0.0, 0.8333, 0.1654], ["Si", 0.0, 0.3333, 0.1654], ["C", 1.0, 0.5, 0.1791], ["C", 0.1667, 0.8333, 0.1791], ["C", 0.0, 0.0, 0.1791], ["C", 0.1667, 0.3333, 0.1791], ["C", 0.3333, 0.6667, 0.1791], ["C", 0.3333, 0.1667, 0.1791], ["C", 0.5, 0.5, 0.1791], ["C", 0.6667, 0.8333, 0.1791], ["C", 0.5, 1.0, 0.1791], ["C", 0.6667, 0.3333, 0.1791], ["C", 0.8333, 0.6667, 0.1791], ["C", 0.8333, 0.1667, 0.1791], ["Si", 1.0, 0.5, 0.2206], ["Si", 0.1667, 0.8333, 0.2206], ["Si", 0.0, 0.0, 0.2206], ["Si", 0.1667, 0.3333, 0.2206], ["Si", 0.3333, 0.6667, 0.2206], ["Si", 0.3333, 0.1667, 0.2206], ["Si", 0.5, 0.5, 0.2206], ["Si", 0.6667, 0.8333, 0.2206], ["Si", 0.5, 1.0, 0.2206], ["Si", 0.6667, 0.3333, 0.2206], ["Si", 0.8333, 0.6667, 0.2206], ["Si", 0.8333, 0.1667, 0.2206], ["C", 0.1667, 0.6667, 0.2344], ["C", 0.3333, 0.0, 0.2344], ["C", 0.1667, 0.1667, 0.2344], ["C", 0.3333, 0.5, 0.2344], ["C", 0.5, 0.8333, 0.2344], ["C", 0.5, 0.3333, 0.2344], ["C", 0.6667, 0.6667, 0.2344], ["C", 0.8333, 0.0, 0.2344], ["C", 0.6667, 0.1667, 0.2344], ["C", 0.8333, 0.5, 0.2344], ["C", 0.0, 0.8333, 0.2344], ["C", 0.0, 0.3333, 0.2344], ["H", 0.1667, 0.6667, 0.2578], ["H", 0.3333, 0.0, 0.2578], ["H", 0.1667, 0.1667, 0.2578], ["H", 0.3333, 0.5, 0.2578], ["H", 0.5, 0.8333, 0.2578], ["H", 0.5, 0.3333, 0.2578], ["H", 0.6667, 0.6667, 0.2578], ["H", 0.8333, 0.0, 0.2578], ["H", 0.6667, 0.1667, 0.2578], ["H", 0.8333, 0.5, 0.2578], ["H", 0.0, 0.8333, 0.2578], ["H", 0.0, 0.3333, 0.2578], ["O", 0.3873, 0.1242, 0.8086], ["O", 0.6126, 0.9475, 0.8594], ["O", 0.6619, 0.0294, 0.9148], ["In", 0.8518, 0.6655, 0.8878], ["O", 0.3568, 0.5242, 0.6896], ["O", 0.249, 0.0525, 0.7538], ["O", 0.5332, 0.1521, 0.7514], ["O", 0.9805, 0.981, 0.6356], ["O", 0.7666, 0.7486, 0.7416], ["In", 0.5242, 0.3437, 0.9022], ["N", 0.0464, 0.5523, 0.8482], ["O", 0.1762, 0.3404, 0.9628], ["Al", 0.228, 0.2592, 0.8793], ["In", 0.1582, 0.4921, 0.6668], ["In", 0.1973, 0.7452, 0.8782], ["O", 0.6688, 0.8308, 0.635], ["O", 0.352, 0.8654, 0.7454], ["N", 0.2034, 0.8413, 0.9613], ["Al", 0.8682, 0.0824, 0.7612], ["In", 0.1573, 0.1537, 0.9412], ["O", 0.9826, 0.0498, 0.7892], ["Al", 0.0646, 0.9918, 0.7619], ["O", 0.9066, 0.1023, 0.8433], ["O", 0.7833, 0.5086, 0.7483], ["O", 0.7468, 0.5218, 0.8544], ["O", 0.8966, 0.5815, 0.8018], ["O", 0.6145, 0.0588, 0.8109], ["Al", 0.8506, 0.1494, 0.6733], ["In", 0.6846, 0.5426, 0.7112], ["In", 0.4029, 0.2072, 0.7223], ["O", 0.1872, 0.3771, 0.7409], ["O", 0.8088, 0.1572, 0.9633], ["O", 0.1858, 0.5777, 0.9128], ["O", 0.1854, 0.3434, 0.6374], ["Al", 0.6871, 0.3148, 0.6728], ["Al", 0.9705, 0.0082, 0.8669], ["N", 0.8335, 0.3645, 0.9156], ["Al", 0.3595, 0.7368, 0.7712], ["O", 0.5334, 0.3196, 0.6865], ["O", 0.7126, 0.7229, 0.6854], ["Al", 0.8621, 0.8781, 0.7116], ["O", 0.7657, 0.2712, 0.8457], ["O", 0.0796, 0.1019, 0.8972], ["In", 0.3628, 0.339, 0.6622], ["O", 0.8423, 0.6945, 0.6364], ["Al", 0.3679, 0.498, 0.7283], ["In", 0.5108, 0.736, 0.6705], ["O", 0.8249, 0.8335, 0.8717], ["Al", 0.3329, 0.9967, 0.6532], ["O", 0.0322, 0.7001, 0.9112], ["Al", 0.8456, 0.4598, 0.8328], ["O", 0.1739, 0.846, 0.6371], ["O", 0.4668, 0.0743, 0.8569], ["In", 0.9814, 0.6612, 0.6651], ["Al", 0.5659, 0.1866, 0.8255], ["O", 0.3586, 0.8984, 0.908], ["Al", 0.6517, 0.6515, 0.9443], ["O", 0.1865, 0.5888, 0.7824], ["Al", 0.8148, 0.4928, 0.9424], ["In", 0.9987, 0.4128, 0.8876], ["N", 0.3285, 0.1359, 0.9604], ["Al", 0.4771, 0.8764, 0.8238], ["O", 0.6898, 0.9459, 0.7547], ["O", 0.9927, 0.82, 0.6991], ["O", 0.3776, 0.2465, 0.8657], ["Al", 0.7462, 0.1014, 0.8393], ["O", 0.0085, 0.5091, 0.6372], ["O", 0.6947, 0.6718, 0.7912], ["In", 0.7433, 0.3146, 0.7648], ["Al", 0.0567, 0.1706, 0.8181], ["O", 0.1497, 0.3608, 0.868], ["Al", 0.525, 0.026, 0.8898], ["O", 0.7052, 0.1696, 0.6888], ["O", 0.5287, 0.1603, 0.9174], ["O", 0.3358, 0.6622, 0.638], ["O", 0.3622, 0.7398, 0.8507], ["O", 0.4798, 0.9943, 0.6365], ["Al", 0.1006, 0.4002, 0.7727], ["O", 0.5044, 0.7692, 0.7971], ["O", 0.4995, 0.5181, 0.9647], ["In", 0.2423, 0.523, 0.8354], ["O", 0.8393, 0.1683, 0.6362], ["Al", 0.8235, 0.8473, 0.6542], ["N", 0.6912, 0.5377, 0.9182], ["O", 0.6871, 0.3325, 0.9638], ["O", 0.0145, 0.2877, 0.6892], ["O", 0.1358, 0.103, 0.8431], ["O", 0.323, 0.3423, 0.9128], ["In", 0.179, 0.8316, 0.7173], ["Al", 0.8373, 0.6618, 0.771], ["In", 0.5729, 0.7404, 0.8741], ["O", 0.3323, 0.1513, 0.6366], ["O", 0.9867, 0.9969, 0.9636], ["O", 0.332, 0.865, 0.7987], ["O", 0.8059, 0.6459, 0.9648], ["Al", 0.7137, 0.1991, 0.9363], ["O", 0.3048, 0.6595, 0.9644], ["Al", 0.3796, 0.0247, 0.7742], ["O", 0.9892, 0.5337, 0.9636], ["In", 0.3332, 0.5238, 0.934], ["In", 0.5387, 0.9611, 0.7097], ["O", 0.1693, 0.8805, 0.8477], ["In", 0.6021, 0.5164, 0.8223], ["Al", 0.6259, 0.7618, 0.7666], ["O", 0.4468, 0.6622, 0.7479], ["O", 0.5078, 0.9802, 0.963], ["O", 0.1635, 0.3472, 0.8052], ["Al", 0.0955, 0.2238, 0.7145], ["O", 0.8383, 0.9822, 0.6823], ["N", 0.9814, 0.0511, 0.7336], ["Al", 0.3652, 0.9986, 0.9424], ["O", 0.3499, 0.0025, 0.6921], ["O", 0.5064, 0.508, 0.6364], ["Al", 0.1394, 0.6685, 0.9415], ["O", 0.6693, 0.8207, 0.9655], ["In", 0.1082, 0.7312, 0.8102], ["Al", 0.5859, 0.8826, 0.9396], ["O", 0.2412, 0.2199, 0.6981], ["O", 0.1466, 0.6589, 0.6907], ["O", 0.6702, 0.3242, 0.6358], ["N", 0.5396, 0.7115, 0.9189], ["O", 0.8154, 0.4851, 0.6866], ["O", 0.6537, 0.3565, 0.8077], ["N", 0.9064, 0.2663, 0.7709], ["Al", 0.2966, 0.0735, 0.844], ["O", 0.4655, 0.5537, 0.8473], ["O", 0.0229, 0.8124, 0.7708], ["O", 0.4836, 0.4302, 0.7349]]}, "definitions": "The barrier for holes is the channel's valence edge less the insulator's, and that for electrons is the insulator's conduction edge less the channel's. By our own rule, the glass's valence edge passes over one filled level for every 20 anions, which in oxides usually puts it 0.2 to 0.7 eV under the highest, and with nitrogen can put it further. Its conduction edge passes over up to as many empty levels that are spread over fewer than ten atoms.", "run_times": ["r²SCAN and HSE06 on the channel's crystal (8 atoms): 8 s on 16 vCPUs (Intel Xeon).", "melt, quench and vibrations of the glass with PET-MAD, 6 runs (122 atoms): 2,618 to 3,286 s each on 4 vCPUs (AMD EPYC).", "r²SCAN relaxation of the glass in the DFT code, 6 runs (122 atoms): 115 to 211 s each on 16 vCPUs (AMD EPYC, Intel Xeon).", "levels of the glass in the DFT code, once with HSE06 and twice with dielectric-dependent PBE0, 6 runs (122 atoms): 217 to 727 s each on 16 vCPUs (AMD EPYC, Intel Xeon).", "melt and quench of the insulator on the channel with PET-MAD, 10 runs (296 atoms): 1,375 to 2,156 s each on 16 vCPUs (AMD EPYC).", "r²SCAN relaxation of the stack in the DFT code, 10 runs (392 atoms): 170 to 705 s each on 16 vCPUs (AMD EPYC, Intel Xeon)."]}